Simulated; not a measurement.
{"formula": "C6H4Ag2N2O5", "space_group": "P2_1/c", "property": "orbital make-up of the electronic states", "method": {"name": "r²SCAN+rVV10, with Löwdin's projections of the states", "program": "our DFT code", "known_error": "In our tests on 61 crystals, our DFT code and VASP agreed within 0.05 eV on a centre and 1 point on a share nine times in ten, but another choice of orbitals often changes a share by 10 to 60% of itself, and typically moves a centre by 0.1 eV, or by 0.3 for an early metal's d and 0.7 for a metal's p."}, "notes": ["Our DFT code projects the states on free atoms' orbitals, made orthogonal by Löwdin's method, and our own script averages over energy, so counts and shares are approximate.", "A shell's centre is the mean energy of the middle 80% of its filled states, over all its element's atoms, and its marks are the means around their 10% and 90% points. Its count includes its share of the bonds, so a formally empty shell has one too.", "What a shell has below the lowest energy that is counted, as in the 2s bands of N, O and F, is left out, so its count can be short.", "Energies are from the valence-band top, and states are counted down to −12 eV. A shell may have gaps between its marks, so its centre is a mean and needn't be a level. Weight in a distant band can pull a mark far out, and the centre too.", "The shares of the highest filled and the lowest empty state are means over any states that are degenerate with them. Those within 0.3 eV can differ, since a flatter band nearby can outweigh that state.", "The rest of the states lies in shells that aren't named, such as most elements' outer s, or in no orbital, as between the atoms. Most metals' empty p shells aren't projected on, so their neighbours' counts and shares take in part of that weight.", "The remaining notes are on the crystal's structure and ground state.", "r²SCAN+rVV10 puts Cu's and Ag's filled d levels too high, so such a compound's gap is typically 0.6 to 1.1 eV too narrow, and can close."], "caution": "The crystal's structure or ground state is in some doubt; see the notes after the results.", "values": {"filled_shells": {"Ag 4d": {"electrons_per_atom": 9.9, "centre_eV": -2.04, "lower_mark_eV": -3.7, "upper_mark_eV": -0.7}, "C 2p": {"electrons_per_atom": 2.1, "centre_eV": -6.43, "lower_mark_eV": -10.0, "upper_mark_eV": -2.5}, "O 2p": {"electrons_per_atom": 4.8, "centre_eV": -4.33, "lower_mark_eV": -8.1, "upper_mark_eV": -1.3}, "N 2p": {"electrons_per_atom": 3.3, "centre_eV": -5.51, "lower_mark_eV": -9.4, "upper_mark_eV": -2.1}, "H 1s": {"electrons_per_atom": 0.5, "centre_eV": -7.51, "lower_mark_eV": -9.5, "upper_mark_eV": -4.7}}, "shares_within_0.3_eV_of_the_valence_band_top_percent": {"Ag 4d": 55, "O 2p": 25, "N 2p": 9, "C 2p": 3, "H 1s": 1, "the rest": 7}, "shares_within_0.3_eV_of_the_conduction_band_bottom_percent": {"N 2p": 47, "C 2p": 40, "O 2p": 6, "Ag 4d": 2, "the rest": 5}, "shares_of_the_highest_filled_state_percent": {"Ag 4d": 51, "O 2p": 28, "N 2p": 10, "C 2p": 4, "H 1s": 1, "the rest": 7}, "shares_of_the_lowest_empty_state_percent": {"N 2p": 52, "C 2p": 38, "O 2p": 4, "Ag 4d": 2, "the rest": 4}}, "structure": {"cell": {"a": 7.328, "b": 15.986, "c": 7.134, "beta": 113.2}, "sites": [["Ag", "4e", 0.0212, 0.1107, 0.4673], ["Ag", "4e", 0.2587, 0.604, 0.8402], ["C", "4e", 0.0412, 0.1891, 0.9873], ["C", "4e", 0.2276, 0.2194, 0.1588], ["C", "4e", 0.352, 0.0697, 0.2712], ["C", "4e", 0.3712, 0.1639, 0.285], ["C", "4e", 0.4225, 0.1697, 0.8276], ["C", "4e", 0.4347, 0.7247, 0.5473], ["O", "4e", 0.0121, 0.1112, 0.9759], ["O", "4e", 0.0681, 0.7423, 0.6337], ["O", "4e", 0.1827, 0.5153, 0.2465], ["O", "4e", 0.2732, 0.0374, 0.3819], ["O", "4e", 0.424, 0.0315, 0.1638], ["N", "4e", 0.255, 0.1981, 0.6834], ["N", "4e", 0.4616, 0.6927, 0.068], ["H", "4e", 0.1632, 0.5072, 0.372], ["H", "4e", 0.3259, 0.5241, 0.2868], ["H", "4e", 0.2993, 0.7031, 0.4263], ["H", "4e", 0.442, 0.1026, 0.8461]], "relaxed_in": "r²SCAN+rVV10", "starting_structure": "a measured one from the Crystallography Open Database"}, "ground_state": {"method": "r²SCAN+rVV10", "program": "our DFT code", "energy_above_hull_meV_per_atom": 235, "magnetic_order": "none"}, "notes_on_the_results": {"notes": ["The remaining notes are on the crystal's structure and ground state.", "Its volume ends 7% smaller than in the measured structure from which it began."]}, "run_times": {"this_property": ["Our DFT code, r²SCAN+rVV10 single point with density of states (76 atoms, 48 k-points, 324-point k-mesh for the density of states): 5.8 min on 16 vCPUs (AMD EPYC)."]}}